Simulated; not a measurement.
{"formula": "SrCu4TiO(PO4)4", "space_group": "P42_12", "property": "magnetic ordering temperature, exchange couplings and magnons", "method": {"name": "r²SCAN+U (U = 3 eV on Cu and 1.4 eV on Ti) fit to collinear orders' energies, with a classical Monte Carlo", "program": "The DFT code and UppASD 6.0.2", "known_error": "Our tests had too few crystals with such spins to give its error."}, "notes": ["These values belong to the calculated collinear order, which may well not be the real one, and another order would have others.", "The couplings are from the energies of collinear orders, with the relaxed crystal held. 21 runs were made, in cells of up to 108 atoms. The k-meshes have 8 to 16 points.", "Without a U, this fit gave KCuF₃ five times its measured temperature, so with spins on Cu its temperatures may be far too high.", "The model leaves out anisotropy, which can hold a collinear order against a small gain.", "The Curie–Weiss temperature is much rougher than an ordering temperature, and can have the wrong sign where couplings compete.", "A coupling's neighbours are the number of such pairs that an atom of its first site has, on average.", "With the same couplings, quantum spins S would have mean-field and Curie–Weiss temperatures (S + 1)/S times as large as these classical ones.", "With a U the couplings and magnons may still be too strong. Classical spins order too low, which can hide that in the temperature.", "The remaining notes are on the crystal's structure and ground state.", "In our tests on ten oxides and oxychlorides of divalent Cu, the gap in r²SCAN with a U missed measured ones by 0.4 eV on average, and was from 1.0 too narrow to 0.4 too wide.", "r²SCAN+U can choose the wrong magnetic order, or give one to a crystal that really has none."], "caution": "Some of these results are doubtful; see the notes after them.", "values": {"neel_temperature_K": null, "mean_field_temperature_K": null, "curie_weiss_temperature_K": -11, "model_keeps_the_order": false, "magnon_bandwidth_meV": null, "mean_spins_with_what_they_induce_μB": {"Cu": 1.0}, "chief_couplings": [{"pair": "Cu–Cu", "distance_Å": 3.12, "neighbours": 2, "spins": "opposed", "J_meV": -0.93}, {"pair": "Cu–Cu", "distance_Å": 3.65, "neighbours": 1, "spins": "parallel", "J_meV": -0.07}, {"pair": "Cu–Cu", "distance_Å": 4.14, "neighbours": 1, "spins": "parallel", "J_meV": -0.04}, {"pair": "Cu–Cu", "distance_Å": 4.42, "neighbours": 1, "spins": "parallel", "J_meV": -0.21}, {"pair": "Cu–Cu", "distance_Å": 4.99, "neighbours": 2, "spins": "opposed", "J_meV": -0.3}, {"pair": "Cu–Cu", "distance_Å": 6.51, "neighbours": 1, "spins": "parallel", "J_meV": -0.03}, {"pair": "Cu–Cu", "distance_Å": 7.03, "neighbours": 2, "spins": "parallel", "J_meV": -0.02}]}, "structure": {"cell": {"a": 9.523, "c": 7.027}, "sites": [["Sr", "2a", 0, 0, 0], ["Cu", "8g", 0.0197, 0.2688, 0.3974], ["Ti", "2c", 0, 0.5, 0.9866], ["P", "8g", 0.1834, 0.7267, 0.7442], ["O", "2c", 0, 0.5, 0.2304], ["O", "8g", 0.0947, 0.6731, 0.9107], ["O", "8g", 0.1145, 0.8457, 0.2638], ["O", "8g", 0.1313, 0.6575, 0.5551], ["O", "8g", 0.1616, 0.187, 0.2327]], "relaxed_in": "r²SCAN+U (U = 3 eV on Cu and 1.4 eV on Ti)", "starting_structure": "a measured one from the Crystallography Open Database"}, "measured": ["The measured magnetic order is antiferromagnetic, at 2.8 K, by nuclear magnetic resonance, on a polycrystal (Islam et al., arXiv:1805.07497, 2018).", "The measured Néel temperature is about 6.2 K, by heat capacity, on a polycrystal (Islam et al., arXiv:1805.07497, 2018).", "A real order can be non-collinear, or repeat over a longer distance than any of the few arrangements that are calculated."], "ground_state": {"method": "r²SCAN+U", "program": "dft", "energy_above_hull_meV_per_atom": 0, "magnetic_order": "antiferromagnetic"}, "notes_on_the_results": {"notes": ["They are fitted to E = −Σ J e·e over pairs of unit vectors, so a positive J favours parallel spins. There are 14 couplings, out to 7.5 Å, which take in those of longer bonds. Of the couplings, 7 are too small to tell from none, and taken as none. The fit misses the energies by 0.02 meV per spin, where those energies span 2.6 meV per spin. One of the orders lies 0.08 meV per spin below the calculated order.", "All of one atom's couplings add up to: Cu +2.06 meV. In such a sum each counts as positive where it favours this order. In the model, parallel spins lie 2.5 meV per spin above this order, with the structure held.", "Cooled in UppASD, the model ends in another collinear order, 0.08 meV per spin below this order. That gain is 6.9% of the cooled state's energy. In that state the Cu–Cu pairs at 6.51 Å that are parallel in this order have a mean cosine of −1.00, and the Cu–Cu pairs at 7.03 Å that are parallel in this order have a mean cosine of −1.00.", "In a classical Monte Carlo (UppASD) the cooled state orders at 4.0 K, against 8.6 K in mean field. Since that state isn't the collinear order that was calculated, neither of its temperatures is given as a value.", "The remaining notes are on the crystal's structure and ground state.", "In rougher runs, whose k-points may differ, another magnetic order has nearly the lowest one's energy, and a gap in r²SCAN+U that is about 0.5 eV narrower."]}, "run_times": {"this_property": ["r²SCAN+U single point, 21 runs (spin-polarised): from 30 s (54 atoms, 16 k-points) to 91 s (108 atoms, 8 k-points) on 16 vCPUs (AMD EPYC), summing to 19 min.", "UppASD, classical Heisenberg Monte Carlo temperature scan with the model's ground state (8 spins and 40 couplings per cell, supercells of some thousands of spins): 31 s on 16 vCPUs (AMD EPYC).", "Together these used 5.2 vCPU-hours."]}}